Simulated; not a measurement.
{"formula": "K3NaMnCl6", "space_group": "R-3c", "property": "Bader charges", "method": {"name": "r²SCAN+U+rVV10 (U = 1.7 eV on Mn), with Bader's analysis of the density", "program": "our DFT code", "known_error": "In our tests on over 100 crystals, our DFT code's and VASP's mean charges of an element differed by 0.01 e in the median, and by about 0.3 e at most, in perchlorates, where our DFT code's match a calculation with all the electrons."}, "notes": ["A Bader charge is not an oxidation state: in a salt it's usually smaller, and in an alloy it also counts how the atoms share the space.", "Our own script averages the atoms' charges, and gives any maximum of the density on a bond between two like atoms of a non-metal or metalloid to those atoms.", "The remaining notes are on the crystal's structure and ground state.", "In our tests on five chlorides and bromides, the gap in r²SCAN with a U was up to 1.5 eV too narrow.", "r²SCAN+U+rVV10 can choose the wrong magnetic order, or give one to a crystal that really has none."], "caution": "The crystal's structure or ground state is in some doubt; see the notes after the results.", "structure": {"cell": {"a": 11.932, "c": 13.778}, "sites": [["K", "18e", 0.3793, 0, 0.25], ["Na", "6a", 0, 0, 0.25], ["Mn", "6b", 0, 0, 0], ["Cl", "36f", 0.0282, 0.1834, 0.3898]], "relaxed_in": "r²SCAN+U+rVV10 (U = 1.7 eV on Mn)", "starting_structure": "a measured one from the Crystallography Open Database"}, "values": {"mean_charges_e": {"K": 0.86, "Na": 0.88, "Mn": 1.44, "Cl": -0.82}, "mean_basin_volumes_Å3": {"K": 20.6, "Na": 9.5, "Mn": 11.1, "Cl": 32.8}}, "ground_state": {"method": "r²SCAN+U+rVV10", "program": "our DFT code", "energy_above_hull_meV_per_atom": 0, "magnetic_order": "antiferromagnetic", "kind_of_order_is_decided_in_this_method": false}, "notes_on_the_results": {"notes": ["The remaining notes are on the crystal's structure and ground state.", "The magnetic order is undecided, since the lowest states are too close to rank with confidence.", "The gap depends on the order: in r²SCAN+U+rVV10 and on the same k-points, another state, with a net moment of 5.0 μB per formula unit, has a gap that is 0.17 eV narrower."]}, "run_times": {"this_property": ["Our DFT code, r²SCAN+U+rVV10 single point with Bader charges (22 atoms, 108 k-points, spin-polarised): 42 s on 16 vCPUs (AMD EPYC)."]}}